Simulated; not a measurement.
{"formula": "YRh3Si2", "space_group": "P6/mmm", "property": "Seebeck coefficient against doping and temperature", "of": {"carriers": "electrons"}, "method": {"name": "Boltzmann equation at a constant relaxation time, on HSE06's bands with spin–orbit coupling, as our own script fitted them to its levels and r²SCAN's", "program": "The DFT code and BoltzTraP2 26.3.1", "known_error": "In our tests on five undoped semimetals at 300 K, it had the wrong sign in two, and missed the measured coefficients by 8 to 79 μV/K, while it gave another, Fe₂VAl, a false gap of about 1 eV. In later tests with the DFT code on ScAs and WSi₂, whose bands overlap by over 1 eV, it had the right signs, and missed their small coefficients by up to 7 μV/K. Our only test on a doped crystal whose bands overlap by over 0.1 eV in r²SCAN was Cu₃SbSe₄, which is really a semiconductor, and there it missed measured coefficients by up to 370 μV/K."}, "notes": ["Each mass is that of one parabolic band with as many electrons and the same conductivity or Seebeck coefficient. Those are of the electrons alone, and count the undoped crystal's own among them.", "The values without an axis are for grains of all orientations side by side.", "While one sign of carrier conducts, the coefficient depends on how the relaxation time changes with energy, and not on its length. The second set of values has scattering in proportion to the density of states, which in doped crystals missed measurements by more, nearly always falling short, and sometimes had the wrong sign. Among undoped semimetals it had the measured sign in CoSi, NbP, NbAs, TaAs and ScAs, but on r²SCAN's bands not in Fe₂VAl.", "Doping only moves the Fermi level in the static crystal's bands, which is crude at 10²¹ per cm³. Phonon drag and polarons are left out, and whether the crystal can be so doped or so heated isn't calculated.", "The remaining notes are on the crystal's structure and ground state.", "A real form can lie above another if it is made at high pressure or temperature. DFT can also misrank two forms, as r²SCAN puts rutile above anatase, and hcp Co above bcc."], "caution": "Some of these results are doubtful; see the notes after them.", "structure": {"cell": {"a": 5.495, "c": 3.638}, "sites": [["Y", "1a", 0, 0, 0], ["Rh", "3g", 0.5, 0, 0.5], ["Si", "2c", "1/3", "2/3", 0]], "relaxed_in": "r²SCAN", "starting_structure": "a calculated one from the Materials Project"}, "values": {"net_doping_per_cm3": [1e+18, 1e+19, 1e+20, 1e+21], "seebeck_coefficient_microvolt_per_K": {"300 K": [-3, -3, -3, -5], "600 K": [-4, -4, -5, -7], "900 K": [-6, -6, -6, -8]}, "seebeck_coefficient_with_scattering_by_density_of_states_microvolt_per_K": {"300 K": [16, 15, 14, -8], "600 K": [7, 7, 6, -8], "900 K": [-4, -4, -4, -12]}, "seebeck_coefficient_by_axis_microvolt_per_K": {"a": {"300 K": [-10, -10, -11, -14], "600 K": [-16, -16, -16, -19], "900 K": [-21, -21, -21, -22]}, "c": {"300 K": [-1, -1, -1, -3], "600 K": [-2, -2, -2, -4], "900 K": [-2, -2, -3, -5]}}, "conductivity_over_relaxation_time_1e18_per_ohm_m_s": {"300 K": [610, 610, 610, 630], "600 K": [630, 630, 630, 640], "900 K": [640, 640, 640, 650]}, "conductivity_over_relaxation_time_by_axis_1e18_per_ohm_m_s": {"a": {"300 K": [180, 180, 180, 190], "600 K": [180, 180, 180, 200], "900 K": [190, 190, 190, 200]}, "c": {"300 K": [1500, 1500, 1500, 1500], "600 K": [1500, 1500, 1500, 1500], "900 K": [1500, 1500, 1500, 1600]}}, "undoped_seebeck_coefficient_microvolt_per_K": {"300 K": -3, "600 K": -4, "900 K": -6}, "undoped_seebeck_coefficient_with_scattering_by_density_of_states_microvolt_per_K": {"300 K": 16, "600 K": 7, "900 K": -4}, "undoped_seebeck_coefficient_by_axis_microvolt_per_K": {"a": {"300 K": -10, "600 K": -16, "900 K": -21}, "c": {"300 K": -1, "600 K": -2, "900 K": -2}}, "undoped_conductivity_over_relaxation_time_1e18_per_ohm_m_s": {"300 K": 610, "600 K": 630, "900 K": 640}, "undoped_conductivity_over_relaxation_time_by_axis_1e18_per_ohm_m_s": {"a": {"300 K": 180, "600 K": 180, "900 K": 190}, "c": {"300 K": 1500, "600 K": 1500, "900 K": 1500}}, "undoped_carriers_of_each_sign_per_cm3": {"300 K": 8.4e+21, "600 K": 8.5e+21, "900 K": 8.6e+21}, "fermi_level_above_the_conduction_band_bottom_eV": {"300 K": [1.41, 1.41, 1.42, 1.46], "600 K": [1.41, 1.41, 1.41, 1.46], "900 K": [1.41, 1.41, 1.41, 1.46]}, "conductivity_mass_in_electron_masses": {"300 K": [0.71, 0.71, 0.71, 0.69], "600 K": [0.7, 0.7, 0.69, 0.69], "900 K": [0.69, 0.69, 0.69, 0.69]}, "seebeck_mass_in_electron_masses": {"300 K": [2.1, 2.1, 2.2, 2.4], "600 K": [1.8, 1.8, 1.8, 1.8], "900 K": [1.5, 1.5, 1.5, 1.5]}, "highest_power_factor_over_relaxation_time_1e10_W_per_m_K2_s": {"300 K": 1.8, "600 K": 3.3, "900 K": 4.3}, "doping_at_that_power_factor_per_cm3": {"300 K": 1e+21, "600 K": 1e+21, "900 K": 1e+21}, "seebeck_coefficient_at_that_power_factor_microvolt_per_K": {"300 K": -5, "600 K": -7, "900 K": -8}, "overlap_of_these_bands_eV": 2.96}, "ground_state": {"method": "r²SCAN", "program": "dft", "energy_above_hull_meV_per_atom": 48, "magnetic_order": "none"}, "notes_on_the_results": {"notes": ["The bands are r²SCAN's, corrected by a fit to HSE06's own levels at 58 k-points. Near the edges the fit misses a point that is left out of it by about 14 meV, on average.", "The bands have an overlap of 2.96 eV, against an overlap of 2.41 eV in r²SCAN with spin–orbit coupling. A narrow gap or an overlap can change much with the method, and these results with it.", "Within 0.3 eV of their bottom, the conduction bands have minima at a point near k = (0.32, 0.02, 0.5) (6 valleys). Here k is in the reciprocal axes of the conventional cell. Valleys with a barrier of under 15 meV between them count as one.", "BoltzTraP2 interpolated the bands from 791 k-points that symmetry leaves distinct, and misses further points in and around the overlap by about 11 meV.", "If the real crystal has a gap, even HSE06 may leave it too narrow or closed, since the structure was relaxed without one, which can move the bonds that set it.", "The undoped crystal's own electrons and holes change the coefficient by 10 μV/K or more up to 10²¹ per cm³ at 300 K, up to 10²¹ at 600 K and up to 10²¹ at 900 K, and the second set's often at heavier doping and lower temperature too. Those values hang on the overlap, and on giving electrons and holes the same relaxation time.", "The undoped values hang on the overlap, and the coefficient above all on the assumption that electrons and holes have the same relaxation time. At 300 and 600 K the two sets disagree even in its sign, so the bands alone don't settle it.", "The highest power factor is sought among the dopings of 10¹⁷ to 10²¹ per cm³ that give the coefficient the carriers' own sign, and leave the Fermi level within 0.5 eV of the overlap. At 300, 600 and 900 K it is still rising at one of those limits. At 300, 600 and 900 K its coefficient is under 100 μV/K in size, so the carriers' own conduction of heat would leave a poor thermoelectric.", "The remaining notes are on the crystal's structure and ground state.", "The crystal lies 48 meV per atom above another structure of this formula, one from the Materials Project in space group Imma."]}, "run_times": {"this_property": ["r²SCAN+SOC single point with band energies, 11 runs (6 atoms, 704 k-points): from 6 s (bands at 4 k-points) to 23 s (bands at 132 k-points) on 16 vCPUs, summing to 2.9 min.", "Gaussian-process model of a hybrid's correction to the bands, 4 runs: 2 s each on 4 vCPUs (AMD EPYC), summing to 8 s.", "HSE06+SOC single point with band energies, 3 runs (6 atoms, 80 k-points, light settings): from 50 s (bands at 18 k-points) to 1.9 min (bands at 14 k-points) on 16 vCPUs, summing to 3.8 min.", "BoltzTraP2, band interpolation and Boltzmann transport (6 atoms, 12 bands, 791 irreducible k-points): 61 s on 4 vCPUs (AMD EPYC).", "BoltzTraP2, band interpolation and search for valleys (6 atoms, 12 bands, 791 irreducible k-points): 45 s on 4 vCPUs (AMD EPYC).", "Together these used 1.9 vCPU-hours."]}}